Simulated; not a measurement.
{"formula": "PaNF", "space_group": "R-3m", "property": "relaxed structure and formation energy", "method": {"name": "r²SCAN", "program": "dft", "known_error": "On compounds of Pa to Cm in our tests, with or without rVV10, it missed over 50 measured formation enthalpies by 0.07 to 0.08 eV per atom and 147 volumes by 2.2% on average. Its competing phases and elements may have used any of our builds. Put on one zero, their energies agreed within 0.13 meV per atom in nine of ten, but about one magnetic run in fifty ended in another state."}, "notes": ["A learned potential took the relaxation's first steps, and DFT finished it. No distortion of lower symmetry was looked for, except any that an order of spins or orbitals brings, so the crystal may be unstable against one.", "The values with spin–orbit coupling rest on a further run, with no atom moved and the spins started along c. All the others leave it out. With Pa to Cm we haven't tested the coupling's effect on the formation energy against measurement, and it can differ much between functionals and between programs.", "The hull is built from a list of measured and predicted phases of these elements, in the same method. Most of those were relaxed by a learned potential and then loosely by DFT, which in a few left the potential's cell as it was.", "In our tests the cohesive energies of Th to Cm missed by up to 1 eV per atom.", "The formation energy is relative to tetragonal Pa, N₂ molecules and F₂ molecules.", "Our list of phases has no other structure of this formula, so none was compared.", "Few compounds of Pa have been made, so a missing competing phase is likelier than usual.", "A partly filled 5f shell has several states in r²SCAN, and a calculation can end in one that is up to 0.1 eV per atom above the lowest, with another gap and another ranking of the magnetic orders.", "The moments on protactinium are the spins alone, without the orbital moment, which opposes the spin and is usually as large or larger. The real moments on protactinium, and their order, may be quite different, or they may vanish.", "Protactinium has no stable isotope, so this crystal is radioactive.", "Its two gaps alone don't show whether spin–orbit coupling has inverted the bands.", "With spin–orbit coupling a gap in r²SCAN is usually too narrow, unless the bands are inverted, so it needn't be nearer the real one than the gap without.", "r²SCAN can choose the wrong magnetic order, or give one to a crystal that really has none."], "values": {"formation_energy_eV_per_atom": -2.849, "energy_above_hull_meV_per_atom": 4, "cohesive_energy_eV_per_atom": 6.86, "band_gap_eV": 0.46, "gap_is_direct": false, "least_direct_gap_eV": 0.55, "density_g_per_cm3": 10.06, "volume_Å3_per_atom": 14.52, "magnetic_order": "antiferromagnetic", "kind_of_order_is_decided_in_this_method": true, "net_moment_μB_per_formula_unit": 0.0, "formation_energy_with_spin_orbit_eV_per_atom": -2.857, "band_gap_with_spin_orbit_eV": 0.27, "dimensions_of_bonding": 3, "is_polar": false, "nearest_neighbours_Å": {"Pa–N": 2.26, "Pa–F": 2.58}, "neighbours": {"Pa": "4 N (1 at 2.26 and 3 at 2.30 Å) and 4 F (1 at 2.58 and 3 at 2.60 Å) [PaN₄F₄ cube]", "N": "4 Pa (1 at 2.26 and 3 at 2.30 Å)", "F": "4 Pa (1 at 2.58 and 3 at 2.60 Å)"}, "shortest_distances_of_other_pairs_Å": {"Pa–Pa": 3.57}, "lowest_mixture_of_other_formulas": [{"formula": "Pa2N3F", "space_group": "C2/m", "share_of_atoms": 0.4, "formation_energy_eV_per_atom": -2.493, "structure_is_by_analogy": true}, {"formula": "PaF4", "space_group": "P2_1/c", "share_of_atoms": 0.333, "formation_energy_eV_per_atom": -4.138, "structure_is_by_analogy": true}, {"formula": "PaN", "space_group": "Fm-3m", "share_of_atoms": 0.267, "formation_energy_eV_per_atom": -1.785, "structure_is_from": "the Materials Project"}], "energy_above_that_mixture_meV_per_atom": 4}, "structure": {"cell": {"a": 3.889, "c": 19.961}, "sites": [["Pa", "6c", 0, 0, 0.2361], ["N", "6c", 0, 0, 0.123], ["F", "6c", 0, 0, 0.3653]], "relaxed_in": "r²SCAN", "before_relaxation": {"source": "a calculated one from the Open Quantum Materials Database", "space_group": "R-3m", "cell": {"a": 3.867, "c": 19.756}, "sites": [["Pa", "6c", 0, 0, 0.2359], ["N", "6c", 0, 0, 0.1234], ["F", "6c", 0, 0, 0.3667]]}}, "notes_on_the_results": {"notes": ["Through its 4 N and 4 F, Pa shares edges with 12 Pa.", "The relaxed crystal is itself among the listed phases, one built by analogy with a form of ThNF.", "The band gap is indirect, from a point near k = (0.02, 0.27, 1.3) to a point near k = (0.16, 0.42, 1). The least direct gap lies at a point near k = (0.14, 0.29, 1.28). r²SCAN puts the filled 5f levels of protactinium too high and the empty ones too low, so the real gap may be much wider than r²SCAN's, as it was by 1.5 to 2 eV in our tests of three dioxides. Here k is in the reciprocal axes of the conventional cell."]}, "run_times": {"relaxation_and_ground_state": ["The learned potential PET-MAD, first guess at the structure, which DFT may not use (6 atoms): 14 s on 4 vCPUs (AMD EPYC).", "r²SCAN single point, 18 runs: from 5 s (6 atoms, 200 k-points, light settings) to 22 s (6 atoms, 500 k-points, spin-polarised) on 4 vCPUs (Intel Xeon), summing to 3.5 min.", "r²SCAN relaxation, 3 runs (6 atoms): from 13 s (256 k-points, 6 steps) to 32 s (242 k-points, spin-polarised, 7 steps) on 4 vCPUs (Intel Xeon), summing to 59 s.", "r²SCAN relaxation (6 atoms, 500 k-points, spin-polarised, 6 steps): 11 s on 16 vCPUs (Intel Xeon).", "r²SCAN single point with band energies (6 atoms, 500 k-points, bands at 156 k-points, spin-polarised): 9 s on 16 vCPUs (Intel Xeon).", "r²SCAN single point with band energies, 3 runs (6 atoms, spin-polarised): from 15 s (196 k-points, bands at 12 k-points) to 27 s (500 k-points, bands at 49 k-points) on 4 vCPUs (Intel Xeon), summing to 68 s.", "r²SCAN+SOC single point with band energies (6 atoms, 196 k-points, bands at 12 k-points): 31 s on 4 vCPUs (Intel Xeon).", "r²SCAN+SOC single point with band energies (6 atoms, 196 k-points, with a search for the band edges over many further k-points): 15 s on 16 vCPUs (Intel Xeon).", "Together these used 35 vCPU-minutes."]}}